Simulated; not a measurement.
{"material": "amorphous SiO₂/largely crystalline HfO₂ with an oxide layer of 75% V and 25% Y", "family": "dipole layers between amorphous silica and largely crystalline hafnia", "design": {"dopant": "V", "codopant": "Y", "share": 25}, "added_cations_1e14_per_cm2": {"V": 5.44, "Y": 1.81}, "method": "Learned potentials made this structure. NEP89 quenched the two films, and PET-MAD relaxed them, and then, with every mass set to 25 u, melted the middle of the stack at 5000 K, held it at 3200 K for 4.5 ps, cooled it to 1400 K in 9 ps and then to 100 K, and relaxed it. r²SCAN at 500 eV (PAW, Γ point, dipole correction) then relaxed it for up to 12 steps, towards 0.12 eV/Å. Atoms tagged 0 stayed where the potentials put them, and those tagged 2 moved as one body. The undoped stacks' and crystalline oxides' values were calculated beforehand in the DFT code, with the same PAW files. A threshold shift is the vacuum step of a blank, which is the same stack with a layer of HfO₂, less this stack's.", "check_against_measurements": "This method missed its check: for six elements, differences between mean shifts were 0.32 V off, where 0.25 was allowed and predicting no change gives 0.44. That supports a large change's direction, and not its size. The other quantities are unchecked. No measured shift was compared for V. Measured with Y alone, in other stacks: −0.14 V for 0.1 nm of its oxide, and −0.22 V for 0.7 nm (Zheng et al., IEEE Transactions on Electron Devices, 2022).", "limits": "There is no silicon channel, gate metal or fixed charge, and the layer was put at the interface by hand. The potentials have no explicit long-range electrostatics. PET-MAD's energies favour large dipoles more than r²SCAN's do, so it probably exaggerates differences between layers. The slab's free faces can set its gap. The melt's height is fixed by an assumed volume for each oxide, which the added thickness mostly repeats.", "note": "This is one small glass. Its step scatters from glass to glass by 0.6 to 1.2 V, depending on the layer, so only the mean of many is a prediction. A state's shares are as the DFT code divides it among the atoms, and another division would give other shares.", "zero_of_the_shifts": "The blank only adds HfO₂ to HfO₂, which should shift nothing, yet its vacuum step lies 0.26 ± 0.05 V from that of the stack with no layer, for an unknown cause. So the zero of these shifts is unsure by about that much, and those from the blank were mostly more negative than the measured ones.", "threshold_shift_of_all_cells_V": {"mean": -0.318, "standard_error": 0.074, "cells": 126, "mean_from_the_stack_with_no_layer": -0.05}, "r2SCAN": {"vacuum_step_hafnia_less_silica_eV": 0.5, "slab_gap_eV": 1.796, "highest_filled_state_shares": {"O": 0.94, "Si": 0.0, "Hf": 0.05, "V": 0.0, "Y": 0.0}, "lowest_empty_state_shares": {"O": 0.27, "Si": 0.01, "Hf": 0.0, "V": 0.71, "Y": 0.0}, "threshold_shift_V": -2.354, "largest_force_left_eV_per_angstrom": 0.11, "dopants": {"V": {"effective_coordination_number": 3.82, "oxygen_bond_angstrom": 1.704, "share_of_its_oxygens_on_Si": 0.3, "share_of_its_oxygens_on_Hf": 0.43}, "Y": {"effective_coordination_number": 4.67, "oxygen_bond_angstrom": 2.214, "share_of_its_oxygens_on_Si": 0.3, "share_of_its_oxygens_on_Hf": 0.3}}, "Si_O_Si_bridges": 41, "oxygens_on_one_Si": 13, "O_O_bonds": 0}, "structure_from_the_learned_potentials": {"cell_angstrom": [10.5, 10.5, 30.0], "elements": "O O O O O O O O O O Si O O Si O Si O Si Si Si O O Si O Si Si O O O O O O O O O Si Si Si Si O O O O Si Si Si Si O O O O O O Si O Si Si Si O Si Si O O O Si O O O O O O O Hf O O Hf O O O Hf Hf O Hf O Hf Hf Hf Hf O Hf O O Hf O O O Hf Hf Hf O O O O O O O O O O O O Hf Hf O Hf Hf O O O Hf O O Hf O O O O O Hf O O O O O O Hf O O Hf O O O O Hf V O O O V O V O O O O O O O Y V O O Y V V O O O O O", "tags": "00000010100110011001011100111000000101111111001101010010101110101011111111121122221111221121212211222221111222121122121111112121212212212211222211111111111111111111111111", "positions_angstrom": [[5.554, 1.892, 6.287], [6.562, 4.452, 5.779], [10.26, 9.547, 7.724], [0.335, 1.472, 8.843], [4.855, 10.169, 7.652], [3.696, 0.195, 5.311], [0.367, 4.665, 10.248], [0.95, 10.071, 5.398], [8.093, 9.837, 20.932], [6.982, 8.707, 7.752], [5.445, 3.518, 6.581], [8.8, 6.219, 14.279], [0.281, 0.659, 13.104], [2.313, 3.588, 6.215], [0.058, 5.784, 7.99], [3.401, 7.53, 9.692], [2.347, 6.406, 9.16], [0.138, 5.9, 6.376], [1.889, 1.726, 8.447], [0.827, 7.604, 17.14], [4.656, 7.613, 8.557], [2.068, 5.936, 13.183], [2.398, 10.336, 10.491], [8.286, 4.001, 9.506], [2.177, 0.62, 5.771], [10.296, 10.442, 9.053], [6.627, 2.97, 11.851], [0.671, 3.724, 14.781], [9.264, 2.846, 11.521], [8.821, 9.131, 5.694], [3.919, 3.954, 6.123], [5.776, 3.847, 8.171], [0.394, 7.495, 6.026], [2.238, 0.575, 7.379], [6.264, 9.827, 5.511], [7.775, 9.913, 10.532], [7.304, 8.705, 6.139], [1.892, 0.936, 13.177], [0.777, 5.986, 9.39], [8.877, 5.56, 11.597], [8.729, 0.039, 9.382], [6.136, 5.146, 10.369], [2.588, 10.425, 12.047], [2.433, 7.354, 12.648], [7.601, 5.665, 6.221], [6.919, 4.729, 8.975], [7.937, 2.092, 12.131], [7.572, 0.606, 11.573], [7.612, 5.646, 7.844], [3.427, 7.338, 11.308], [9.173, 5.46, 5.775], [8.377, 1.804, 13.671], [2.057, 3.175, 7.762], [10.387, 9.056, 6.182], [0.674, 9.853, 10.338], [5.102, 0.3, 6.167], [5.818, 4.4, 11.849], [5.566, 8.991, 8.517], [2.999, 9.138, 9.622], [9.549, 0.775, 14.16], [9.338, 4.255, 10.718], [7.103, 7.134, 5.684], [1.569, 8.646, 16.052], [1.957, 2.213, 5.348], [10.443, 8.426, 11.128], [1.336, 4.87, 5.865], [6.3, 9.406, 9.986], [8.89, 8.847, 11.231], [4.332, 4.328, 12.319], [0.076, 7.311, 10.009], [2.671, 1.266, 9.797], [2.441, 0.349, 14.6], [4.093, 1.246, 19.547], [8.11, 1.989, 21.097], [8.82, 7.178, 20.956], [1.33, 7.163, 23.157], [7.35, 6.358, 17.98], [1.33, 4.459, 20.402], [8.33, 5.798, 24.633], [10.08, 4.498, 24.261], [4.832, 1.914, 23.16], [4.832, 5.795, 24.629], [10.178, 5.589, 20.605], [4.85, 7.517, 20.985], [3.394, 4.265, 20.772], [5.349, 6.543, 19.047], [6.578, 9.747, 24.259], [6.583, 4.502, 24.26], [8.873, 3.859, 16.354], [6.024, 9.318, 20.79], [6.578, 8.274, 22.867], [1.058, 7.203, 21.035], [1.329, 1.912, 23.161], [3.155, 5.914, 19.518], [1.329, 8.603, 24.682], [8.328, 0.545, 24.636], [8.008, 8.37, 17.605], [9.845, 8.857, 20.658], [10.078, 9.749, 24.26], [3.081, 3.024, 22.875], [10.08, 3.024, 22.874], [8.327, 8.604, 24.679], [4.833, 3.355, 24.686], [7.144, 7.892, 12.92], [3.994, 9.837, 20.278], [5.346, 4.902, 20.393], [4.72, 1.696, 17.707], [4.826, 0.545, 24.632], [10.08, 8.274, 22.87], [3.08, 8.276, 22.87], [10.073, 1.351, 19.319], [8.329, 7.162, 23.154], [1.769, 4.703, 18.206], [1.182, 9.804, 20.609], [4.829, 7.163, 23.155], [3.081, 4.498, 24.262], [6.074, 0.596, 19.762], [1.331, 5.794, 24.63], [1.558, 6.184, 16.903], [6.81, 3.421, 20.615], [2.331, 2.405, 12.945], [4.066, 7.85, 18.356], [8.321, 4.64, 18.117], [3.301, 3.349, 18.972], [8.331, 3.355, 24.686], [8.335, 4.68, 20.277], [10.077, 5.746, 22.674], [7.361, 2.865, 18.729], [8.33, 1.912, 23.161], [0.776, 3.103, 17.411], [1.329, 3.352, 24.689], [3.072, 0.497, 22.675], [10.19, 5.301, 18.577], [3.08, 5.747, 22.675], [10.076, 0.496, 22.676], [2.814, 8.112, 19.863], [4.829, 8.603, 24.683], [6.577, 0.497, 22.675], [8.109, 0.743, 19.315], [9.245, 9.382, 18.837], [1.327, 0.544, 24.634], [6.582, 5.747, 22.672], [6.583, 3.025, 22.872], [3.078, 9.75, 24.26], [7.321, 9.055, 14.229], [6.272, 10.312, 14.089], [10.03, 1.293, 15.604], [1.221, 8.125, 18.617], [2.901, 9.277, 15.19], [5.352, 4.797, 17.698], [7.95, 6.267, 12.958], [4.245, 9.574, 16.079], [7.464, 0.001, 17.443], [5.373, 2.906, 15.655], [3.206, 8.252, 13.79], [2.274, 0.723, 18.607], [7.023, 8.426, 15.76], [6.587, 8.323, 19.191], [5.864, 0.678, 16.184], [10.346, 3.022, 16.004], [9.739, 7.663, 16.874], [4.77, 2.504, 21.042], [2.884, 4.157, 13.971], [1.128, 0.868, 19.821], [4.555, 3.454, 17.037], [6.615, 5.196, 13.08], [1.837, 1.929, 20.942], [3.083, 4.055, 16.393], [8.928, 9.769, 14.246], [0.978, 8.159, 12.304]]}, "structure_after_r2SCAN": {"cell_angstrom": [10.5, 10.5, 30.0], "elements": "O O O O O O O O O O Si O O Si O Si O Si Si Si O O Si O Si Si O O O O O O O O O Si Si Si Si O O O O Si Si Si Si O O O O O O Si O Si Si Si O Si Si O O O Si O O O O O O O Hf O O Hf O O O Hf Hf O Hf O Hf Hf Hf Hf O Hf O O Hf O O O Hf Hf Hf O O O O O O O O O O O O Hf Hf O Hf Hf O O O Hf O O Hf O O O O O Hf O O O O O O Hf O O Hf O O O O Hf V O O O V O V O O O O O O O Y V O O Y V V O O O O O", "tags": "00000010100110011001011100111000000101111111001101010010101110101011111111121122221111221121212211222221111222121122121111112121212212212211222211111111111111111111111111", "positions_angstrom": [[5.554, 1.892, 6.287], [6.562, 4.452, 5.779], [10.26, 9.547, 7.724], [0.335, 1.472, 8.843], [4.855, 10.169, 7.652], [3.696, 0.195, 5.311], [0.358, 4.644, 10.229], [0.95, 10.071, 5.398], [8.035, 9.786, 20.922], [6.982, 8.707, 7.752], [5.445, 3.518, 6.581], [8.762, 6.138, 14.294], [0.256, 0.587, 13.085], [2.313, 3.588, 6.215], [0.058, 5.784, 7.99], [3.402, 7.521, 9.692], [2.341, 6.403, 9.153], [0.138, 5.9, 6.376], [1.889, 1.726, 8.447], [0.8, 7.554, 17.073], [4.656, 7.613, 8.557], [2.077, 5.924, 13.164], [2.404, 10.333, 10.486], [8.287, 3.984, 9.481], [2.177, 0.62, 5.771], [10.296, 10.442, 9.053], [6.641, 2.949, 11.829], [0.658, 3.658, 14.776], [9.264, 2.808, 11.492], [8.821, 9.131, 5.694], [3.919, 3.954, 6.123], [5.776, 3.847, 8.171], [0.394, 7.495, 6.026], [2.238, 0.575, 7.379], [6.264, 9.827, 5.511], [7.782, 9.898, 10.532], [7.304, 8.705, 6.139], [1.86, 0.916, 13.164], [0.774, 5.976, 9.397], [8.863, 5.517, 11.592], [8.73, 0.034, 9.379], [6.142, 5.132, 10.368], [2.585, 10.419, 12.036], [2.465, 7.341, 12.648], [7.601, 5.665, 6.221], [6.919, 4.729, 8.975], [7.943, 2.065, 12.134], [7.567, 0.588, 11.563], [7.612, 5.646, 7.844], [3.452, 7.324, 11.297], [9.173, 5.46, 5.775], [8.391, 1.761, 13.663], [2.057, 3.175, 7.762], [10.387, 9.056, 6.182], [0.683, 9.842, 10.317], [5.102, 0.3, 6.167], [5.803, 4.362, 11.847], [5.566, 8.991, 8.517], [2.999, 9.13, 9.619], [9.542, 0.709, 14.169], [9.332, 4.227, 10.709], [7.103, 7.134, 5.684], [1.574, 8.585, 15.972], [1.957, 2.213, 5.348], [10.46, 8.416, 11.126], [1.336, 4.87, 5.865], [6.303, 9.401, 9.975], [8.909, 8.841, 11.217], [4.315, 4.27, 12.296], [0.071, 7.303, 10.001], [2.682, 1.257, 9.78], [2.437, 0.345, 14.579], [4.047, 1.165, 19.513], [8.058, 1.923, 21.054], [8.786, 7.118, 20.912], [1.28, 7.055, 23.116], [7.327, 6.298, 17.931], [1.299, 4.41, 20.35], [8.279, 5.69, 24.592], [10.03, 4.39, 24.22], [4.782, 1.806, 23.119], [4.782, 5.687, 24.588], [10.128, 5.528, 20.566], [4.802, 7.448, 20.943], [3.344, 4.184, 20.738], [5.309, 6.493, 19.02], [6.528, 9.639, 24.218], [6.532, 4.394, 24.219], [8.858, 3.769, 16.354], [5.976, 9.254, 20.766], [6.528, 8.167, 22.826], [1.006, 7.145, 20.984], [1.279, 1.805, 23.12], [3.118, 5.861, 19.476], [1.278, 8.495, 24.641], [8.278, 0.437, 24.595], [7.99, 8.326, 17.602], [9.793, 8.828, 20.7], [10.028, 9.641, 24.219], [3.031, 2.916, 22.834], [10.03, 2.917, 22.832], [8.277, 8.496, 24.638], [4.783, 3.247, 24.645], [7.159, 7.837, 12.884], [3.949, 9.763, 20.242], [5.289, 4.834, 20.357], [4.672, 1.637, 17.666], [4.776, 0.437, 24.591], [10.03, 8.166, 22.829], [3.03, 8.168, 22.829], [10.024, 1.314, 19.269], [8.279, 7.055, 23.113], [1.738, 4.689, 18.184], [1.133, 9.754, 20.522], [4.779, 7.055, 23.114], [3.031, 4.39, 24.221], [6.026, 0.522, 19.72], [1.28, 5.686, 24.589], [1.493, 6.118, 16.822], [6.748, 3.361, 20.599], [2.263, 2.392, 12.901], [4.036, 7.787, 18.312], [8.269, 4.58, 18.108], [3.275, 3.305, 18.906], [8.28, 3.248, 24.645], [8.283, 4.62, 20.239], [10.027, 5.638, 22.633], [7.287, 2.813, 18.698], [8.28, 1.804, 23.12], [0.773, 3.041, 17.404], [1.279, 3.244, 24.648], [3.022, 0.389, 22.634], [10.144, 5.256, 18.537], [3.03, 5.64, 22.634], [10.025, 0.388, 22.635], [2.762, 8.043, 19.816], [4.779, 8.495, 24.642], [6.527, 0.389, 22.634], [8.067, 0.685, 19.304], [9.2, 9.307, 18.848], [1.277, 0.436, 24.593], [6.531, 5.639, 22.631], [6.532, 2.917, 22.831], [3.028, 9.642, 24.219], [7.292, 8.99, 14.227], [6.239, 10.244, 14.082], [10.042, 1.219, 15.604], [1.221, 8.078, 18.534], [2.903, 9.265, 15.167], [5.307, 4.734, 17.658], [7.932, 6.214, 12.964], [4.24, 9.55, 16.058], [7.441, -0.068, 17.4], [5.331, 2.845, 15.624], [3.244, 8.262, 13.754], [2.239, 0.665, 18.521], [6.991, 8.314, 15.721], [6.559, 8.26, 19.171], [5.865, 0.679, 16.166], [10.339, 2.955, 16.01], [9.717, 7.67, 16.794], [4.719, 2.427, 20.994], [2.832, 4.121, 13.978], [1.091, 0.812, 19.731], [4.5, 3.396, 17.015], [6.59, 5.15, 13.08], [1.838, 1.847, 20.857], [3.046, 4.012, 16.349], [8.9, 9.714, 14.254], [1.015, 8.15, 12.276]]}, "run_times": ["melt and quench of 2 cells with the learned potential PET-MAD, 64 runs (170 atoms): 2,615 to 6,395 s each on 4 vCPUs (AMD EPYC, Intel Xeon).", "r²SCAN relaxation, 128 runs (170 atoms): 99 to 728 s each on 16 vCPUs (AMD EPYC, Intel Xeon).", "HSE06 single point, 4 runs (170 atoms): 606 to 1,028 s each on 16 vCPUs (AMD EPYC, Intel Xeon)."]}